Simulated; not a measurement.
{"material": "amorphous Al₅₀B₅₀ oxide", "family": "silicate glasses and oxynitrides", "design": {"base": "Al", "second": "B", "second_percent": 50, "third": null, "third_percent": 0, "fourth": null, "fourth_percent": 0, "nitrogen": 0}, "nominal_atomic_percent": {"Al": 20.0, "B": 20.0, "O": 60.0}, "method": "One cell of this glass, which learned potentials quenched from the melt and DFT then relaxed. One cell's values scatter about the glass's. Springs kept the hot anions from pairing. So fast a quench leaves more disorder than a real glass has, and the composition may really crystallise or unmix. VASP then calculated the cells in r²SCAN+rVV10 at one k-point, without spin. A learned potential proposes how the ions follow a strain or a field, and directions in which it slides are pinned. That can leave one cell's modulus a fifth too high. The moduli are Voigt's averages, an upper bound. Neighbours are counted within 1.32 times the cation's usual distance to its three nearest anions, and their means are over the cations. The mean bond length averages each kind of bond's median. The formation energy is from the elements' crystals and molecules, with no correction. The electrons' responses are plain r²SCAN's. The spectrum is of independent electrons on a finer mesh, with the empty bands raised by HSE06's shift. Tauc's line is fitted where α is 30,000 to 200,000 per cm, and no gap is given where it ends well below the cells' lowest transitions. The index is at 633 nm, from ε∞ in a finite field, with that spectrum's dispersion.", "check_against_measurements": {"summary": "Against measurements on dense films and bulk glasses of oxides and oxynitrides, this method's mean error, and its root-mean-square error in a change, were: density 1% low and 5% (45 cases); Young's modulus 18% low and 21% (29 cases); index 1% high and 3% (34 cases); dielectric constant κ 3% low and 37% (76 cases); Tauc gap 13% low and 23% (31 cases, and 1 with no value). Over amorphous materials of all sorts, they were 1% high and 2% for 50 bond lengths, and 1% high and 13% for 53 coordination numbers. No formation energy or thermal conductivity was compared.", "properties": {"density": {"bar": "met", "least_change_taken_as_resolved": "12%"}, "Young's modulus": {"bar": "missed, with an error in a change of 21% (23% among films), against a bar of 11% and 64% for predicting no change", "least_change_taken_as_resolved": "26%"}, "refractive index": {"bar": "missed, with an error in a change of 4.1% among films, against a bar of 3.5% and 19% for predicting no change", "least_change_taken_as_resolved": "7%"}, "dielectric constant κ": {"bar": "missed, with an error in a change of 37% (45% among films), against a bar of 15% and 90% for predicting no change", "least_change_taken_as_resolved": "45%"}, "Tauc gap": {"bar": "missed, with an error in a change of 23%, against a bar of 9% and 39% for predicting no change", "least_change_taken_as_resolved": "26%"}, "mean bond length": {"bar": "missed, with an error in a change of 2.7% among films, against a bar of 2% and 22% for predicting no change", "least_change_taken_as_resolved": "4%"}, "mean coordination number": {"bar": "missed, with an error in a change of 13% (15% among films), against a bar of 10% and 69% for predicting no change", "least_change_taken_as_resolved": "17%"}}}, "atoms_in_the_cell": {"Al": 20, "B": 20, "O": 60}, "density_g_per_cm3": 2.535, "youngs_modulus_gpa": 91.175, "mean_coordination": 3.95, "mean_bond_length_angstrom": 1.652, "formation_energy_ev_per_atom": -2.86, "static_dielectric_constant": 5.892, "refractive_index": 1.571, "tauc_gap_ev": 7.056, "bulk_modulus_gpa": 57.815, "shear_modulus_gpa": 36.848, "electronic_dielectric_constant": 2.44, "hse06_gap_between_levels_at_gamma_ev": 6.459, "failures": [], "structure_from_the_learned_potential": {"cubic_cell_side_angstrom": 10.424, "positions_angstrom": {"Al": [[0.44, 9.102, 8.931], [4.989, 9.16, 1.798], [8.025, 2.473, 6.458], [9.287, 7.109, 0.258], [6.235, 6.827, 3.857], [4.997, 3.707, 7.278], [10.151, 1.61, 7.979], [7.634, 4.369, 1.944], [0.561, 8.374, 4.331], [3.707, 1.346, 2.932], [1.904, 7.682, 1.476], [10.036, 5.824, 2.458], [9.734, 0.499, 4.773], [5.347, 0.13, 9.345], [6.996, 4.574, 5.035], [3.211, 9.583, 7.381], [6.338, 1.423, 1.211], [4.845, 5.291, 10.105], [2.095, 3.585, 4.074], [5.234, 9.711, 4.835]], "B": [[4.145, 5.058, 5.403], [7.037, 8.093, 8.699], [6.619, 7.426, 6.273], [10.372, 3.77, 3.518], [8.96, 4.273, 7.68], [8.718, 8.102, 3.985], [1.524, 10.145, 3.029], [5.793, 1.045, 6.748], [2.399, 2.24, 7.538], [10.395, 6.414, 8.167], [7.877, 9.398, 1.054], [7.823, 2.111, 3.574], [1.741, 7.649, 6.798], [3.888, 3.347, 1.65], [3.873, 6.821, 3.354], [2.956, 9.035, 10.202], [3.832, 6.511, 7.738], [6.338, 3.262, 9.803], [3.034, 0.769, 5.58], [6.592, 7.311, 0.463]], "O": [[3.192, 1.701, 4.637], [5.144, 0.098, 0.666], [9.217, 4.084, 2.876], [8.19, 4.341, 6.528], [1.44, 8.967, 7.465], [7.452, 7.222, 9.77], [1.227, 8.821, 2.7], [1.618, 8.742, 10.243], [3.98, 6.393, 9.065], [3.582, 9.684, 9.182], [7.664, 0.255, 1.2], [6.925, 6.344, 5.482], [3.542, 2.891, 7.681], [2.897, 3.123, 2.584], [5.332, 4.11, 5.531], [9.342, 9.089, 4.767], [9.364, 1.266, 6.336], [8.595, 1.035, 3.625], [6.656, 8.498, 1.183], [0.851, 4.824, 3.367], [6.811, 5.189, 3.325], [6.504, 9.268, 8.965], [4.888, 10.331, 3.203], [3.276, 7.663, 7.183], [9.027, 8.744, 0.837], [0.46, 2.731, 4.213], [9.628, 5.272, 8.293], [6.933, 3.935, 0.373], [4.792, 2.289, 1.813], [1.052, 6.514, 7.4], [2.937, 4.458, 5.244], [7.217, 7.488, 7.492], [5.768, 8.305, 5.706], [7.464, 8.086, 3.598], [2.333, 0.459, 2.299], [0.474, 6.682, 1.131], [5.686, 6.401, 0.737], [1.192, 2.54, 7.999], [4.472, 6.095, 4.402], [2.759, 6.665, 2.687], [9.712, 7.141, 3.681], [8.924, 2.953, 8.141], [8.583, 5.862, 1.328], [2.459, 0.953, 6.83], [3.923, 4.291, 0.732], [7.209, 2.547, 2.422], [3.57, 9.902, 5.557], [3.535, 8.503, 0.906], [6.16, 0.575, 5.556], [10.004, 7.477, 9.013], [4.932, 0.411, 7.609], [6.348, 2.276, 7.128], [10.103, 0.18, 8.891], [0.955, 10.392, 4.288], [1.611, 7.681, 5.429], [7.62, 2.875, 4.731], [4.885, 7.773, 3.035], [4.294, 5.513, 6.912], [6.213, 1.892, 9.824], [5.662, 4.13, 8.909]]}}, "structure_relaxed_by_dft": {"cubic_cell_side_angstrom": 10.398, "positions_angstrom": {"Al": [[0.43, 9.08, 8.914], [4.98, 9.14, 1.794], [8.001, 2.464, 6.449], [9.272, 7.077, 0.257], [6.212, 6.808, 3.84], [4.978, 3.704, 7.268], [10.103, 1.604, 7.986], [7.612, 4.355, 1.934], [0.564, 8.348, 4.31], [3.701, 1.349, 2.908], [1.898, 7.649, 1.463], [10.019, 5.787, 2.455], [9.73, 0.513, 4.768], [5.336, 0.138, 9.316], [6.982, 4.561, 5.022], [3.209, 9.583, 7.36], [6.324, 1.422, 1.197], [4.822, 5.295, 10.075], [2.094, 3.528, 4.081], [5.212, 9.679, 4.821]], "B": [[4.123, 5.047, 5.401], [7.037, 8.085, 8.677], [6.611, 7.411, 6.255], [10.339, 3.73, 3.516], [8.931, 4.263, 7.673], [8.697, 8.078, 3.982], [1.526, 10.114, 3.006], [5.775, 1.039, 6.727], [2.377, 2.252, 7.533], [10.385, 6.395, 8.146], [7.869, 9.38, 1.052], [7.796, 2.091, 3.568], [1.749, 7.643, 6.774], [3.859, 3.343, 1.625], [3.85, 6.804, 3.353], [2.952, 9.013, 10.178], [3.829, 6.522, 7.723], [6.34, 3.253, 9.766], [2.995, 0.785, 5.548], [6.585, 7.282, 0.476]], "O": [[3.163, 1.728, 4.607], [5.133, 0.097, 0.663], [9.189, 4.062, 2.865], [8.165, 4.331, 6.515], [1.433, 8.959, 7.447], [7.437, 7.199, 9.747], [1.216, 8.792, 2.675], [1.613, 8.714, 10.216], [3.979, 6.417, 9.052], [3.572, 9.675, 9.163], [7.656, 0.266, 1.192], [6.919, 6.328, 5.462], [3.53, 2.884, 7.683], [2.874, 3.111, 2.564], [5.32, 4.099, 5.527], [9.33, 9.069, 4.763], [9.341, 1.261, 6.336], [8.577, 1.019, 3.621], [6.643, 8.478, 1.188], [0.856, 4.778, 3.367], [6.787, 5.172, 3.312], [6.513, 9.266, 8.943], [4.882, 10.319, 3.193], [3.291, 7.677, 7.159], [9.014, 8.714, 0.832], [0.444, 2.685, 4.22], [9.62, 5.255, 8.27], [6.973, 3.901, 0.352], [4.774, 2.29, 1.784], [1.071, 6.497, 7.377], [2.917, 4.439, 5.238], [7.222, 7.482, 7.468], [5.742, 8.28, 5.697], [7.44, 8.07, 3.596], [2.34, 0.451, 2.277], [0.479, 6.639, 1.12], [5.689, 6.361, 0.753], [1.166, 2.544, 7.998], [4.455, 6.083, 4.399], [2.739, 6.641, 2.68], [9.692, 7.109, 3.677], [8.881, 2.941, 8.136], [8.558, 5.846, 1.331], [2.426, 0.971, 6.8], [3.895, 4.29, 0.708], [7.173, 2.533, 2.424], [3.551, 9.9, 5.527], [3.532, 8.478, 0.91], [6.152, 0.564, 5.537], [9.984, 7.456, 8.99], [4.901, 0.402, 7.58], [6.324, 2.269, 7.116], [10.052, 0.179, 8.896], [0.967, 10.362, 4.275], [1.631, 7.671, 5.402], [7.608, 2.866, 4.725], [4.865, 7.761, 3.031], [4.271, 5.505, 6.904], [6.187, 1.882, 9.781], [5.653, 4.137, 8.887]]}}, "run_times": ["melt and quench on the learned potential PET-MAD-S 1.6, 4 runs (100 atoms): 7,125 to 7,289 s each on 4 vCPUs (AMD EPYC).", "r²SCAN+rVV10 relaxation in VASP, 6 runs (100 atoms): 198 to 634 s each on 16 vCPUs (AMD EPYC, Intel Xeon).", "r²SCAN response to a field in VASP, 4 runs (100 atoms): 529 to 876 s each on 16 vCPUs (AMD EPYC, Intel Xeon).", "r²SCAN+rVV10 force constants in VASP, 4 runs (100 atoms): 383 to 854 s each on 16 vCPUs (AMD EPYC, Intel Xeon).", "r²SCAN+rVV10 elastic constants in VASP, 5 runs (100 atoms): 502 to 876 s each on 16 vCPUs (AMD EPYC, Intel Xeon).", "HSE06 levels in VASP, 4 runs (100 atoms): 110 to 134 s each on 16 vCPUs (AMD EPYC, Intel Xeon).", "r²SCAN optical spectrum in VASP, 4 runs (100 atoms): 277 to 519 s each on 16 vCPUs (AMD EPYC, Intel Xeon).", "melt and quench on the learned potential PET-MAD-S 1.6 (with VASP's single points, to correct its pressure), 2 runs (100 atoms): 4,114 to 4,226 s each on 4 vCPUs (Intel Xeon).", "r²SCAN response to a field in VASP (again, by damped steps, as the Born charges had missed their sum rule) (100 atoms): 1,241 s on 16 vCPUs (AMD EPYC).", "r²SCAN+rVV10 elastic constants in VASP, with no result: 786 s on 16 vCPUs (AMD EPYC)."]}